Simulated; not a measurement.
{"formula": "Sr2YBiCu2O7", "space_group": "Ima2", "property": "relaxed structure and formation energy", "method": {"name": "r²SCAN", "program": "dft", "known_error": "On oxides and halides in our tests, it missed measured formation enthalpies by 0.07 eV per atom and volumes by 1% on average. Its competing phases and elements may have used any of our builds. Put on one zero, their energies agreed within 0.13 meV per atom in nine of ten, but about one magnetic run in fifty ended in another state."}, "notes": ["A learned potential took the relaxation's first steps, and DFT finished it. No distortion of lower symmetry was looked for, except any that an order of spins or orbitals brings, so the crystal may be unstable against one.", "The values with spin–orbit coupling rest on a further run, with no atom moved and the spins started along c. All the others leave it out. In our tests on four compounds of Pb, formation energies lay 0.12 eV per atom below measured enthalpies on average without the coupling, and 0.03 below with it.", "The hull is built from a list of measured and predicted phases of these elements, in the same method. Most of those were relaxed by a learned potential and then loosely by DFT, which in a few left the potential's cell as it was.", "In our tests the cohesive energies of 22 transition metals missed by 0.4 eV per atom on average, and a compound carries its elements' errors in proportion.", "Without spin–orbit coupling, which lowers free atoms of Tl, Pb, Bi and Po, the cohesive energy is too high.", "A label such as O1 counts that element's sites, in the structure's order.", "Our list of phases has no other structure of this formula, so none was compared.", "The relaxed crystal is itself among the listed phases, one from the Materials Project.", "r²SCAN binds monovalent Cu in oxides too weakly against divalent Cu and the metal, by about 0.1 eV for each Cu atom in our test against measurement. So it makes Cu₂O unstable against CuO and Cu, though the real one is stable.", "r²SCAN can choose the wrong magnetic order, or give one to a crystal that really has none."], "caution": "Some of these results are doubtful; see the notes after them.", "values": {"formation_energy_eV_per_atom": -2.171, "energy_above_hull_meV_per_atom": 28, "cohesive_energy_eV_per_atom": 5.07, "band_gap_eV": 0.49, "gap_is_direct": false, "least_direct_gap_eV": 0.75, "density_g_per_cm3": 6.6, "volume_Å3_per_atom": 13.79, "magnetic_order": "antiferromagnetic", "kind_of_order_is_decided_in_this_method": true, "net_moment_μB_per_formula_unit": 0.0, "formation_energy_with_spin_orbit_eV_per_atom": -2.141, "band_gap_with_spin_orbit_eV": 0.47, "dimensions_of_bonding": 3, "is_polar": true, "nearest_neighbours_Å": {"Cu–O": 1.9, "Bi–O": 2.17, "Y–O": 2.39, "Sr–O": 2.65}, "neighbours": {"Sr": "9 O at 2.65 to 2.85 Å", "Y": "8 O (4 at 2.39 and 4 at 2.40 Å) [YO₈ cube]", "Bi": "4 O (1 at 2.17, 1 at 2.19 and 2 at 2.25 Å) [BiO₄, with angles of 90, 91 and 177°]", "Cu": "5 O (1 at 1.90, 3 at 1.91 and 1 at 2.32 Å) [CuO₅ square pyramid]", "O1": "2 Bi at 2.17 and 2.19 Å (118° apart) and 2 Sr at 2.85 Å", "O2 and O3": "2 Cu at 1.90 to 1.91 Å (168 to 169° apart), 2 Y at 2.39 to 2.40 Å and 2 Sr at 2.73 to 2.78 Å", "O4": "1 Bi at 2.25 Å, 1 Cu at 2.32 Å (Bi–O–Cu 178°) and 4 Sr at 2.65 to 2.83 Å"}, "shortest_distances_of_other_pairs_Å": {"Y–Cu": 3.14, "Sr–Cu": 3.21, "Cu–Cu": 3.3, "Sr–Y": 3.45, "Bi–Bi": 3.73, "Sr–Sr": 3.75, "Sr–Bi": 3.77, "Y–Y": 3.8}, "lowest_mixture_of_other_formulas": [{"formula": "SrCuO2", "space_group": "Cmcm", "share_of_atoms": 0.462, "formation_energy_eV_per_atom": -1.941, "structure_is_from": "the Materials Project"}, {"formula": "SrBi2O4", "space_group": "C2/m", "share_of_atoms": 0.269, "formation_energy_eV_per_atom": -1.855, "structure_is_from": "the Materials Project"}, {"formula": "Y2O3", "space_group": "Ia-3", "share_of_atoms": 0.192, "formation_energy_eV_per_atom": -3.871, "structure_is_from": "the Materials Project"}, {"formula": "CuO", "space_group": "C2/c", "share_of_atoms": 0.077, "formation_energy_eV_per_atom": -0.771, "structure_is_from": "the Materials Project"}], "energy_above_that_mixture_meV_per_atom": 28}, "structure": {"cell": {"a": 24.893, "b": 5.384, "c": 5.352}, "sites": [["Sr", "8c", 0.1388, 0.0066, 0], ["Y", "4a", 0, 0, 0.0052], ["Bi", "4b", 0.25, 0.0093, 0.5217], ["Cu", "8c", 0.0662, 0.5004, 0.0047], ["O", "4b", 0.25, 0.1014, 0.9205], ["O", "8c", 0.0587, 0.7499, 0.255], ["O", "8c", 0.0582, 0.25, 0.2549], ["O", "8c", 0.1594, 0.4902, 1.0107]], "relaxed_in": "r²SCAN", "before_relaxation": {"source": "a calculated one from the Materials Project", "space_group": "Ima2", "cell": {"a": 25.235, "b": 5.434, "c": 5.416}, "sites": [["Sr", "8c", 0.1388, 0.0027, 0], ["Y", "4a", 0, 0, 0.0027], ["Bi", "4b", 0.25, 0.0099, 0.5306], ["Cu", "8c", 0.0663, 0.5005, 0.0009], ["O", "4b", 0.25, 0.0927, 0.9372], ["O", "8c", 0.0572, 0.7446, 0.2569], ["O", "8c", 0.0588, 0.245, 0.2452], ["O", "8c", 0.16, 0.5033, 0.99]]}}, "notes_on_the_results": {"notes": ["Through its 9 O, Sr shares faces with 4 Sr, 1 Y and 4 Cu, edges with 2 Bi, and corners with 5 Sr, 4 Y and 2 Bi. Through its 8 O, Y shares faces with 2 Sr, edges with 4 Y and 8 Cu, and corners with 8 Sr. Through its 4 O, Bi shares edges with 4 Sr, and corners with 4 Sr, 2 Bi (Bi–O–Bi 118°) and 2 Cu. Through its 5 O, Cu shares faces with 4 Sr, edges with 4 Y, and corners with 1 Bi and 4 Cu (Cu–O–Cu 168 to 169°).", "The formation energy is relative to fcc Sr (ferromagnetic in r²SCAN, unlike the real metal; the moments lower that metal by about 8 meV per Sr atom), hcp Y (ferromagnetic in r²SCAN, unlike the real metal; the moments lower that metal by about 40 meV per Y atom), rhombohedral Bi, fcc Cu and O₂ molecules.", "The band gap is indirect, from a point near k = (0.02, 0.49, 0) to the zone-boundary point k = (0, 0.5, 0.5). The least direct gap lies at the zone-boundary point k = (0, 0.5, 0.5). Here k is in the reciprocal axes of the conventional cell.", "Spin–orbit coupling changes the gap by at most a third, and on average narrows the direct gaps by under a third of the least one, so the bands are taken not to be inverted by it.", "Without a U, the gap in r²SCAN of a compound with moments on an open d shell can be several times too narrow."]}, "run_times": {"relaxation_and_ground_state": ["The learned potential PET-MAD, first guess at the structure, which DFT may not use (26 atoms): 14 s on 4 vCPUs (Intel Xeon).", "r²SCAN single point, 4 runs (26 atoms): from 53 s (64 k-points, light settings) to 98 s (25 k-points, spin-polarised) on 4 vCPUs (Intel Xeon), summing to 5.0 min.", "r²SCAN single point, 14 runs (spin-polarised): from 12 s (26 atoms, 64 k-points, light settings) to 2.5 min (26 atoms, 243 k-points) on 16 vCPUs, summing to 12 min.", "r²SCAN relaxation, 5 runs (26 atoms, 100 k-points, spin-polarised): from 38 s (7 steps) to 1.8 min (5 steps) on 16 vCPUs, summing to 4.3 min.", "r²SCAN single point, 2 runs (spin-polarised, light settings): 57 s (26 atoms, 64 k-points) and 82 s (52 atoms, 32 k-points) on 16 vCPUs (AMD EPYC).", "r²SCAN single point with band energies, 7 runs (26 atoms, spin-polarised): from 18 s (35 k-points, bands at 16 k-points) to 2.7 min (100 k-points, bands at 153 k-points) on 16 vCPUs, summing to 9.1 min.", "r²SCAN+SOC single point with band energies, 2 runs (26 atoms, 35 k-points): 30 s (bands at 16 k-points) and 1.9 min (with a search for the band edges over many further k-points) on 16 vCPUs.", "Together these used 8.4 vCPU-hours."]}}